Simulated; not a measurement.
{"formula": "AgUNbO6", "space_group": "P-31c", "property": "band gap", "method": {"name": "HSE06, without phonons or spin–orbit coupling, but for the values that name the coupling", "program": "dft", "known_error": "In our three tests on gaps that end in an empty f level, HSE06 without spin–orbit coupling lay 0 to 1.1 eV above the measured optical gap."}, "notes": ["The change that spin–orbit coupling makes to the gap is from HSE06 made self-consistent with it."], "structure": {"cell": {"a": 5.545, "c": 9.662}, "sites": [["Ag", "2b", 0, 0, 0], ["U", "2c", "1/3", "2/3", 0.25], ["Nb", "2d", "2/3", "1/3", 0.25], ["O", "12i", 0.0118, 0.3803, 0.6408]], "relaxed_in": "r²SCAN", "starting_structure": "a calculated one from the Alexandria database"}, "values": {"band_gap_eV": 2.87, "gap_type": "indirect", "valence_top_at": "M", "conduction_bottom_at": "Γ", "least_direct_gap_eV": 2.93, "least_direct_gap_at": "M", "band_gap_with_spin_orbit_eV": 2.67, "gap_type_with_spin_orbit": "indirect, but nearly direct", "least_direct_gap_with_spin_orbit_eV": 2.69}, "ground_state": {"method": "r²SCAN", "program": "dft", "energy_above_hull_meV_per_atom": 53, "band_gap_eV": 1.35, "band_gap_with_spin_orbit_eV": 1.2, "magnetic_order": "none"}, "run_times": {"this_property": ["HSE06 single point with band energies, 2 runs (18 atoms): 26 s (18 k-points, bands at 1 k-point) and 59 s (75 k-points, bands at 3 k-points) on 16 vCPUs (AMD EPYC).", "HSE06+SOC single point with band energies (18 atoms, 18 k-points, bands at 1 k-point): 2.1 min on 16 vCPUs (AMD EPYC).", "Together these used 57 vCPU-minutes."]}}